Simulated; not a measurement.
{"formula": "Mg2Pt3Ga2", "space_group": "R-3m", "property": "Bader charges", "method": {"name": "r²SCAN, with Bader's analysis of the density", "program": "our DFT code", "known_error": "In our tests on over 100 crystals, our DFT code's and VASP's mean charges of an element differed by 0.01 e in the median, and by about 0.3 e at most, in perchlorates, where our DFT code's match a calculation with all the electrons."}, "notes": ["Sites are numbered by element in the order of the structure's list, and are given only where an element's atoms differ by 0.05 e or more.", "A Bader charge is not an oxidation state: in a salt it's usually smaller, and in an alloy it also counts how the atoms share the space.", "Our own script averages the atoms' charges, and gives any maximum of the density on a bond between two like atoms of a non-metal or metalloid to those atoms.", "Electrons between the atoms, as in an electride, count as an atom's unless the density has a maximum there.", "The values leave out spin–orbit coupling."], "values": {"mean_charges_e": {"Mg": 1.59, "Pt": -1.51, "Ga": 0.67}, "charges_of_unlike_sites_e": {"Pt1": -0.8, "Pt2": -1.86}, "mean_basin_volumes_Å3": {"Mg": 6.1, "Pt": 25.5, "Ga": 13.0}}, "structure": {"cell": {"a": 4.323, "c": 21.264}, "sites": [["Mg", "6c", 0, 0, 0.1301], ["Pt", "3a", 0, 0, 0], ["Pt", "6c", 0, 0, 0.2597], ["Ga", "6c", 0, 0, 0.387]], "relaxed_in": "r²SCAN", "starting_structure": "a calculated one from the Alexandria database"}, "ground_state": {"method": "r²SCAN", "program": "our DFT code", "energy_above_hull_meV_per_atom": 7, "magnetic_order": "none"}, "run_times": {"this_property": ["Our DFT code, r²SCAN single point with Bader charges (7 atoms, 864 k-points): 17 s on 4 vCPUs (AMD EPYC)."]}}